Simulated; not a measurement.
{"formula": "KBiP2S7", "space_group": "P2_1/c", "property": "surface energy and band edges", "of": {"face": "(0 1 0)", "termination": "S, with KS at 0.17 Å beneath it as cut"}, "method": {"name": "r²SCAN+rVV10 on a slab, with HSE06 for the band edges that are marked so", "program": "dft", "known_error": "In our tests on ten faces, ionisation energies were on average 0.4 eV off in HSE06 and 0.8 in r²SCAN, and up to 1.1 and 1.7 too low (MgO), and seven faces' affinities 0.3 and 0.4 eV off on average, and up to 0.9 and 1.2; the surface energy is untested."}, "notes": ["The band edges are the crystal's own, and leave out the face's states in the gap.", "The cut breaks 9.2 K–S (3.30 to 3.93 Å) and 4.6 Bi–S (2.87 to 2.96 Å) bonds per nm², for the two new faces together.", "The slab is bare and stoichiometric. A learned potential (PET-OMat) chose its cut and starting positions, from which r²SCAN+rVV10 relaxed it, with its middle held. A reconstruction may have been missed.", "The remaining notes are on the crystal's structure and ground state.", "Without spin–orbit coupling, the gap in r²SCAN+rVV10 of a compound of Pb, Bi or Po can be far wider than the real one, as it is in PbTe and Bi₂Te₃.", "With spin–orbit coupling a gap in r²SCAN+rVV10 is usually too narrow, so it needn't be nearer the real one than the gap without."], "caution": "The crystal's structure or ground state is in some doubt; see the notes after the results.", "structure": {"cell": {"a": 9.507, "b": 12.283, "c": 9.115, "beta": 90.35}, "sites": [["K", "4e", 0.1151, 0.1911, 0.1267], ["Bi", "4e", 0.3426, 0.639, 0.6204], ["P", "4e", 0.2203, 0.6028, 0.9805], ["P", "4e", 0.319, 0.0372, 0.8008], ["S", "4e", 0.1149, 0.7072, 0.1113], ["S", "4e", 0.1218, 0.5532, 0.7943], ["S", "4e", 0.1651, 0.5295, 0.4263], ["S", "4e", 0.2477, 0.0523, 0.5799], ["S", "4e", 0.3469, 0.1955, 0.8509], ["S", "4e", 0.4067, 0.6728, 0.9293], ["S", "4e", 0.4956, 0.5549, 0.3135]], "relaxed_in": "r²SCAN+rVV10", "starting_structure": "a calculated one from the Materials Project", "slab": {"atoms": 88, "thickness_A": 24.6, "surface_cell": {"a": 9.12, "b": 9.51, "gamma": 90.3}}}, "values": {"surface_energy_J_per_m2": 0.31, "ionisation_energy_eV": 5.88, "electron_affinity_eV": 3.22, "ionisation_energy_hse06_eV": 6.25, "electron_affinity_hse06_eV": 3.01, "gap_at_face_eV": 2.51, "filled_surface_states_above_valence_top_eV": 0.15, "tensile_surface_stress_averaged_over_directions_N_per_m": 0.0, "outer_atoms_move_out_from_slab_middle_A": {"S": 0.1}}, "ground_state": {"method": "r²SCAN+rVV10", "program": "dft", "energy_above_hull_meV_per_atom": 0, "magnetic_order": "none"}, "notes_on_the_results": {"notes": ["The values leave out spin–orbit coupling, which takes the crystal's gap from 2.66 to 2.01 eV, and can move both band edges.", "The remaining notes are on the crystal's structure and ground state.", "The ground state's band edges weren't searched for again with spin–orbit coupling, so its gap with that may be too wide."]}, "run_times": {"this_property": ["The learned potential PET-OMat, first guess at the structure, which DFT may not use (44 atoms): 14 s on 4 vCPUs (Intel Xeon).", "The learned potential PET-OMat, screening and relaxations of candidate slabs, 4 runs: from 1.9 min (at most 128 atoms, 1 face) to 10 min (at most 128 atoms, 10 faces) on 16 vCPUs (AMD EPYC), summing to 25 min.", "r²SCAN+rVV10 relaxation in a fixed cell, 8 runs (4 k-points, cell with vacuum): from 38 s (44 atoms, 8 steps) to 2.4 min (132 atoms, 8 steps) on 16 vCPUs (AMD EPYC), summing to 10 min.", "r²SCAN+rVV10 single point, 15 runs: from 11 s (44 atoms, 18 k-points) to 68 s (132 atoms, 6 k-points, cell with vacuum) on 16 vCPUs, summing to 7.9 min.", "r²SCAN+rVV10 single point with band energies, 6 runs: from 10 s (44 atoms, 12 k-points, bands at 1 k-point) to 3.1 min (132 atoms, 6 k-points, bands at 14 k-points, cell with vacuum) on 16 vCPUs (AMD EPYC), summing to 10 min.", "HSE06 single point with band energies (44 atoms, 6 k-points, bands at 3 k-points): 35 s on 32 vCPUs (AMD EPYC).", "HSE06 single point, 4 runs (cell with vacuum): from 49 s (44 atoms, 4 k-points) to 2.6 min (88 atoms, 2 k-points) on 16 vCPUs (AMD EPYC), summing to 8.2 min.", "Together these used 17 vCPU-hours.", "These runs were for 4 cuts of its faces together."]}}